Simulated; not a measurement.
{"formula": "Li2ThSnS4", "space_group": "P2/m", "property": "spin–orbit splittings at the band edges", "method": {"name": "r²SCAN with spin–orbit coupling", "program": "dft", "known_error": "In our tests on 11 semiconductors with no atom heavier than tellurium, r²SCAN's split-off energies were typically 5% under the measured ones (in Carrier and Wei, arXiv:cond-mat/0403409), while its gaps are usually too narrow, and its spin splittings have had only one test against measurement (Sakano et al., arXiv:1205.3005)."}, "notes": ["The bands, and so the gap, were made self-consistent with spin–orbit coupling, with no atom moved.", "The crystal has an inversion, which with time reversal keeps every level twofold, so no band's spins are split.", "Coordinates of k are in the reciprocal axes of the conventional cell.", "The remaining notes are on the crystal's structure and ground state.", "The gap in r²SCAN is typically 20 to 30% too narrow, by our tests."], "structure": {"cell": {"a": 6.554, "b": 4.078, "c": 7.116, "beta": 110.33}, "sites": [["Li", "1a", 0, 0, 0], ["Li", "1f", 0, 0.5, 0.5], ["Th", "1e", 0.5, 0.5, 0], ["Sn", "1g", 0.5, 0, 0.5], ["S", "2m", 0.2454, 0, 0.7572], ["S", "2n", 0.2454, 0.5, 0.2357]], "relaxed_in": "r²SCAN", "starting_structure": "a calculated one from the Alexandria database"}, "values": {"r²SCAN_gap_without_the_coupling_eV": 1.25, "r²SCAN_gap_with_the_coupling_eV": 1.24, "valence_top_at": "near k = (0.15, 0.1, 0.42)", "conduction_bottom_at": "Γ", "valence_spin_splitting_meV": 0, "valence_spin_splitting_coefficient_α_eV_Å": 0, "conduction_spin_splitting_meV": 0, "conduction_spin_splitting_coefficient_α_eV_Å": 0}, "ground_state": {"method": "r²SCAN", "program": "dft", "energy_above_hull_meV_per_atom": 83, "magnetic_order": "none"}, "notes_on_the_results": {"notes": ["Without the coupling, neither edge is a threefold level that lies clear of the other bands, so no split-off energy is given."]}, "run_times": {"this_property": ["r²SCAN+SOC single point with band energies (8 atoms, 54 k-points, with a search for the band edges over many further k-points): 12 s on 16 vCPUs (Intel Xeon)."]}}